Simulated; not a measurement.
{"formula": "Ba2Mg3In2", "space_group": "C2/m", "property": "magnetic moments under pressure", "method": {"name": "r²SCAN, from cells of slightly less and more volume with the shape and atoms relaxed, at 0 K", "program": "dft", "known_error": "In our tests of r²SCAN on three strongly magnetic metals, the net moment's fall with pressure was within 12% of the measured one in two of them, but three times too small in YFe₂, and in 29 crystals whose d ln m/d ln V was 1 or more, another meta-GGA found no magnetic order in half, and typically differed by a factor of two in the rest."}, "caution": "The crystal's structure or ground state is in some doubt; see the notes after the results.", "values": {"log_moment_slope_with_log_volume": -0.24, "hydrostatic_bulk_modulus_GPa": 27.5}, "structure": {"cell": {"a": 12.84, "b": 4.88, "c": 8.368, "beta": 118.92}, "sites": [["Ba", "4i", 0.3641, 0, 0.2355], ["Mg", "2a", 0, 0, 0], ["Mg", "4i", 0.1386, 0, 0.4247], ["In", "4i", 0.3576, 0, 0.7915]], "relaxed_in": "r²SCAN", "starting_structure": "a calculated one from the Alexandria database"}, "ground_state": {"method": "r²SCAN", "program": "dft", "energy_above_hull_meV_per_atom": 64, "magnetic_order": "ferromagnetic", "kind_of_order_is_decided_in_this_method": false}, "notes_on_the_results": {"notes": ["With 2% less and more volume (steps of 0.02 in ln V), and the shape and atoms relaxed, in the same magnetic order, the pressure changes by +0.57 and −0.53 GPa, which is a bulk modulus of 27.5 GPa. Each 1% of volume changes a by 0.39%, b by 0.19% and c by 0.42%, and the angles too.", "The integral of the spin density's size, which is 0.09 μB per atom, changes by +0.70% when squeezed and by −0.25% when stretched, so d ln m/d ln V is −0.24. The net moment changes by +0.010 and −0.008 μB per formula unit.", "The remaining notes are on the crystal's structure and ground state.", "The magnetic order is undecided, since a rougher run with opposed spins, which are slight within the atomic spheres, ended near or below parallel spins and wasn't followed up. DFT often gives a metal weak moments that the real one lacks, so this one's may not be real."]}, "run_times": {"this_property": ["r²SCAN relaxation in a fixed cell, 9 runs (7 atoms, 400 k-points, spin-polarised): from 29 s to 82 s (both of those: 3 steps) on 16 vCPUs, summing to 8.0 min."]}}